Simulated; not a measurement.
{"formula": "SrMg2Zn2Sn2", "space_group": "R-3m", "property": "optical response and colour of a metal", "method": {"name": "r²SCAN", "program": "dft", "known_error": "In our tests on 21 metals, its reflectance near 633 nm missed the measured one by 4 percentage points in the median, but by 19 to 28 in copper, TiN and AuAl₂, and in an earlier test by 38 in VN."}, "notes": ["The spectrum is that of independent particles, without local fields or spin–orbit coupling. The free electrons' damping isn't calculated, but taken as 0.1 eV. The transitions between bands are smeared by 0.1 eV, and their lifetimes, which would smooth peaks and dips, are left out.", "A reflectance is a flat surface's at normal incidence, and the colour is that of its mirror reflection in daylight. They and ε are means over polarisations. The film is free-standing and has that mean ε, and the sunlight is AM1.5G. The sphere is far smaller than the wavelength, and a value for a range is a mean over photon energy.", "The lowest plasmon is taken as the first energy at which ε₁ rises through zero with an ε₂ under 2, or under 5 if that zero is sharp. The strongest peak of energy loss can lie far higher. Over 8 eV ε₁ often grazes zero, so the plasmon can be many eV wide, and another zero could have counted. Its energy hasn't been tested against measurement."], "values": {"unscreened_plasma_energy_of_free_electrons_eV": 3.37, "least_unscreened_plasma_energy_over_polarisations_eV": 2.54, "polarisation_of_plasmon_and_onset": "across c", "lowest_plasmon_eV": 11.71, "interband_onset_eV": 0.38, "reflectance_percent": {"450 nm": 63, "550 nm": 60, "633 nm": 56, "650 nm": 56}, "permittivity_at_633_nm": {"ε1": 7.5, "ε2": 27}, "interband_ε2": {"0.5 eV": 1.6, "0.75 eV": 10, "1 eV": 31, "1.25 eV": 32, "1.5 eV": 32, "2 eV": 27, "3 eV": 20, "5 eV": 2.6}, "colour_CIELAB": {"L*": 81, "a*": -2, "b*": -3, "C*": 4}, "sunlight_absorbed_by_an_opaque_piece_percent": 43, "daylight_through_a_10_nm_film_percent": 13, "width_of_hyperbolic_range_eV": 0.0, "absorption_of_a_small_sphere_in_water_um2_per_um3": {"400 to 700 nm": 8.4, "700 to 1350 nm": 3.0}, "mean_interband_ε2_from_800_to_2500_nm": 23}, "structure": {"cell": {"a": 4.668, "c": 26.379}, "sites": [["Sr", "3a", 0, 0, 0], ["Mg", "6c", 0, 0, 0.1392], ["Zn", "6c", 0, 0, 0.4506], ["Sn", "6c", 0, 0, 0.2528]], "relaxed_in": "r²SCAN", "starting_structure": "a calculated one from the Alexandria database"}, "ground_state": {"method": "r²SCAN", "program": "dft", "energy_above_hull_meV_per_atom": 82, "magnetic_order": "none"}, "notes_on_the_results": {"notes": ["The free electrons' plasma energy is 3.37 eV (3.7 across c and 2.5 along c). The plasmon is given for light polarised across c, where the crystal conducts best. That polarisation's ε₁ first rises through zero at 0.55 eV, but with an ε₂ of 11 that is too damped to count as a plasmon. The lowest zero that is sharp, or has little loss, is the plasmon at 11.71 eV.", "Up to 8 eV, the mean ε₂ of the transitions between bands has local peaks of 33 at 1.6 eV and 33 at 2.3 eV. For light polarised across c, the ε₂ of the transitions between bands first reaches 1 at 0.38 eV. A clear window, in which it stays under 1 just above the plasmon, is looked for only where the plasmon lies under 5 eV.", "At 633 nm, by axis, ε is 1.8 + 32i across c and 19 + 17i along c. Depending on the polarisation, it reflects 60% across c and 47% along c, a contrast of 13 points.", "Between 0.5 and 5 eV, a small sphere of it in water absorbs with its most prominent peak at 0.52 eV, where its cross-section for each volume is 4.7 μm² per μm³ and ε is 2.1 + 4.9i for the polarisation that absorbs most. By 5 eV that cross-section has risen further, to 73. The sphere's plasmon needs ε₁ near −3.5 and a small ε₂.", "From 2.23 eV to 3.40 eV, ε₁ is negative for one polarisation and positive for another. But to count as hyperbolic it has to be larger in size than ε₂ in both, and no such range is 0.05 eV wide. Within that stretch it comes nearest at 2.54 eV, where ε is −13 + 31i across c and 9.2 + 22i along c."]}, "run_times": {"this_property": ["r²SCAN single point with independent-particle optics (7 atoms, 400 k-points, 94 bands, k·p interpolation between the k-points): 70 s on 4 vCPUs (AMD EPYC)."]}}